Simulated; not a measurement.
{"formula": "Hf3Mn", "space_group": "Immm", "property": "optical response and colour of a metal", "method": {"name": "r²SCAN", "program": "dft", "known_error": "In our tests on 21 metals, its reflectance near 633 nm missed the measured one by 4 percentage points in the median, but by 19 to 28 in copper, TiN and AuAl₂, and in an earlier test by 38 in VN."}, "notes": ["The spectrum is that of independent particles, without local fields or spin–orbit coupling. The free electrons' damping isn't calculated, but taken as 0.1 eV. The transitions between bands are smeared by 0.1 eV, and their lifetimes, which would smooth peaks and dips, are left out.", "A reflectance is a flat surface's at normal incidence, and the colour is that of its mirror reflection in daylight. They and ε are means over polarisations. The film is free-standing and has that mean ε, and the sunlight is AM1.5G. The sphere is far smaller than the wavelength, and a value for a range is a mean over photon energy.", "The lowest plasmon is taken as the first energy at which ε₁ rises through zero with an ε₂ under 2, or under 5 if that zero is sharp. The strongest peak of energy loss can lie far higher. Over 8 eV ε₁ often grazes zero, so the plasmon can be many eV wide, and another zero could have counted. Its energy hasn't been tested against measurement."], "structure": {"cell": {"a": 3.262, "b": 4.794, "c": 9.713}, "sites": [["Hf", "2a", 0, 0, 0], ["Hf", "4j", 0.5, 0, 0.292], ["Mn", "2c", 0.5, 0.5, 0]], "relaxed_in": "r²SCAN", "starting_structure": "a guess, made by putting other elements into a known structure and scaling its cell"}, "values": {"unscreened_plasma_energy_of_free_electrons_eV": 4.09, "least_unscreened_plasma_energy_over_polarisations_eV": 3.67, "polarisation_of_plasmon_and_onset": "along a", "lowest_plasmon_eV": 18.31, "interband_onset_eV": null, "reflectance_percent": {"450 nm": 52, "550 nm": 52, "633 nm": 52, "650 nm": 52}, "permittivity_at_633_nm": {"ε1": 7.3, "ε2": 23}, "interband_ε2": {"0.5 eV": 27, "0.75 eV": 33, "1 eV": 32, "1.25 eV": 29, "1.5 eV": 23, "2 eV": 23, "3 eV": 20, "5 eV": 10}, "colour_CIELAB": {"L*": 77, "a*": 1, "b*": 0, "C*": 1}, "sunlight_absorbed_by_an_opaque_piece_percent": 45, "daylight_through_a_10_nm_film_percent": 20, "width_of_hyperbolic_range_eV": 0.0, "absorption_of_a_small_sphere_in_water_um2_per_um3": {"400 to 700 nm": 11, "700 to 1350 nm": 4.9}, "mean_interband_ε2_from_800_to_2500_nm": 30}, "ground_state": {"method": "r²SCAN", "program": "dft", "energy_above_hull_meV_per_atom": 96, "magnetic_order": "none"}, "notes_on_the_results": {"notes": ["The free electrons' plasma energy is 4.09 eV (4.4 along a, 3.7 along b and 4.1 along c). The plasmon is given for light polarised along a, where the crystal conducts best. That polarisation's ε₁ first rises through zero at 0.81 eV, but with an ε₂ of 30 that is too damped to count as a plasmon. The lowest zero that is sharp, or has little loss, is the plasmon at 18.31 eV.", "Up to 8 eV, the mean ε₂ of the transitions between bands has a local peak of 34 at 0.9 eV. For light polarised along a, the ε₂ of the transitions between bands is already over 1 at 0.3 eV, the lowest energy that is looked at, so no onset is given. A clear window, in which it stays under 1 just above the plasmon, is looked for only where the plasmon lies under 5 eV.", "At 633 nm, depending on the polarisation, it reflects 50% along a, 54% along b and 52% along c, a contrast of 4 points.", "The absorption of a small sphere of it in water has no strong, clear peak between 0.5 and 5 eV, but rises to 54 μm² per μm³ by 5 eV. The sphere's plasmon needs ε₁ near −3.5 and a small ε₂.", "From 2.86 eV to 3.40 eV, ε₁ is negative for one polarisation and positive for another, and that is the widest of several such stretches. But to count as hyperbolic it has to be larger in size than ε₂ in both, and no such range is 0.05 eV wide. Within that stretch it comes nearest at 3.16 eV, where ε is 2.0 + 20i along a, −4.4 + 19i along b and 3.5 + 18i along c."]}, "run_times": {"this_property": ["r²SCAN single point with independent-particle optics (4 atoms, 960 k-points, 480-point k-mesh for the optics, 90 bands, k·p interpolation between the k-points): 72 s on 4 vCPUs (AMD EPYC)."]}}